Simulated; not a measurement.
{"formula": "CaLa2Mg6", "space_group": "P6/mmm", "property": "optical response and colour of a metal", "method": {"name": "r²SCAN", "program": "dft", "known_error": "In our tests on 21 metals, its reflectance near 633 nm missed the measured one by 4 percentage points in the median, but by 19 to 28 in copper, TiN and AuAl₂, and in an earlier test by 38 in VN."}, "notes": ["The spectrum is that of independent particles, without local fields or spin–orbit coupling. The free electrons' damping isn't calculated, but taken as 0.1 eV. The transitions between bands are smeared by 0.1 eV, and their lifetimes, which would smooth peaks and dips, are left out.", "A reflectance is a flat surface's at normal incidence, and the colour is that of its mirror reflection in daylight. They and ε are means over polarisations. The film is free-standing and has that mean ε, and the sunlight is AM1.5G. The sphere is far smaller than the wavelength, and a value for a range is a mean over photon energy. The dip is the lowest clear local minimum from 390 to 750 nm, and its place is only rough.", "r²SCAN misplaces the f levels of La, so the transitions from or to them are unreliable.", "The lowest plasmon is taken as the first energy at which ε₁ rises through zero with an ε₂ under 2, or under 5 if that zero is sharp. The strongest peak of energy loss can lie far higher. Over 8 eV ε₁ often grazes zero, so the plasmon can be many eV wide, and another zero could have counted. Its energy hasn't been tested against measurement."], "values": {"unscreened_plasma_energy_of_free_electrons_eV": 3.59, "least_unscreened_plasma_energy_over_polarisations_eV": 3.13, "polarisation_of_plasmon_and_onset": "along c", "lowest_plasmon_eV": 10.82, "interband_onset_eV": null, "reflectance_percent": {"450 nm": 62, "550 nm": 74, "633 nm": 71, "650 nm": 69}, "permittivity_at_633_nm": {"ε1": -14, "ε2": 18}, "dip_in_reflectance": {"wavelength_nm": 740, "reflectance_percent": 64}, "interband_ε2": {"0.5 eV": 91, "0.75 eV": 65, "1 eV": 41, "1.25 eV": 25, "1.5 eV": 22, "2 eV": 17, "3 eV": 6.7, "5 eV": 3.7}, "plasmonic_quality_−ε1/ε2_at_633_nm": 0.77, "colour_CIELAB": {"L*": 88, "a*": -4, "b*": 8, "C*": 9}, "sunlight_absorbed_by_an_opaque_piece_percent": 31, "daylight_through_a_10_nm_film_percent": 30, "width_of_hyperbolic_range_eV": 0.0, "absorption_of_a_small_sphere_in_water_um2_per_um3": {"400 to 700 nm": 22, "700 to 1350 nm": 5.2}, "mean_interband_ε2_from_800_to_2500_nm": 46}, "structure": {"cell": {"a": 9.302, "c": 3.443}, "sites": [["Ca", "1a", 0, 0, 0], ["La", "2c", "1/3", "2/3", 0], ["Mg", "6k", 0.3324, 0, 0.5]], "relaxed_in": "r²SCAN", "starting_structure": "a calculated one from the Alexandria database"}, "ground_state": {"method": "r²SCAN", "program": "dft", "energy_above_hull_meV_per_atom": 55, "magnetic_order": "none"}, "notes_on_the_results": {"notes": ["The free electrons' plasma energy is 3.59 eV (3.1 across c and 4.4 along c). The plasmon is given for light polarised along c, where the crystal conducts best. With the transitions between bands, the lowest plasmon lies at 10.82 eV, where that polarisation's ε₁ rises through zero and ε₂, with the free electrons' part, is 0.13.", "For light polarised along c, the ε₂ of the transitions between bands is already over 1 at 0.3 eV, the lowest energy that is looked at, so no onset is given. A clear window, in which it stays under 1 just above the plasmon, is looked for only where the plasmon lies under 5 eV.", "At 633 nm, by axis, ε is −8.3 + 21i across c and −25 + 11i along c. Depending on the polarisation, it reflects 63% across c and 85% along c, a contrast of 22 points.", "The absorption of a small sphere of it in water has no strong, clear peak between 0.5 and 5 eV, but rises to 136 μm² per μm³ by 5 eV. The sphere's plasmon needs ε₁ near −3.5 and a small ε₂."]}, "run_times": {"this_property": ["r²SCAN single point with independent-particle optics (9 atoms, 325 k-points, 148 bands, k·p interpolation between the k-points): 84 s on 4 vCPUs (AMD EPYC)."]}}